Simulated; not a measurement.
{"formula": "SrAuGa3", "space_group": "I4mm", "property": "Bader charges", "method": {"name": "r²SCAN, with Bader's analysis of the density", "program": "our DFT code", "known_error": "In our tests on over 100 crystals, our DFT code's and VASP's mean charges of an element differed by 0.01 e in the median, and by about 0.3 e at most, in perchlorates, where our DFT code's match a calculation with all the electrons."}, "notes": ["Sites are numbered by element in the order of the structure's list, and are given only where an element's atoms differ by 0.05 e or more.", "A Bader charge is not an oxidation state: in a salt it's usually smaller, and in an alloy it also counts how the atoms share the space.", "Our own script averages the atoms' charges, and gives any maximum of the density on a bond between two like atoms of a non-metal or metalloid to those atoms.", "Electrons between the atoms, as in an electride, count as an atom's unless the density has a maximum there.", "The values leave out spin–orbit coupling."], "structure": {"cell": {"a": 4.357, "c": 11.109}, "sites": [["Sr", "2a", 0, 0, 0], ["Au", "2a", 0, 0, 0.38], ["Ga", "2a", 0, 0, 0.6118], ["Ga", "4b", 0, 0.5, 0.2472]], "relaxed_in": "r²SCAN", "starting_structure": "a calculated one from the Open Quantum Materials Database"}, "values": {"mean_charges_e": {"Sr": 1.41, "Au": -1.23, "Ga": -0.06}, "charges_of_unlike_sites_e": {"Ga1": -0.3, "Ga2": 0.06}, "mean_basin_volumes_Å3": {"Sr": 18.9, "Au": 27.8, "Ga": 19.6}}, "ground_state": {"method": "r²SCAN", "program": "our DFT code", "energy_above_hull_meV_per_atom": 6, "magnetic_order": "none"}, "notes_on_the_results": {"notes": ["The remaining notes are on the crystal's structure and ground state.", "The crystal lies 6 meV per atom above another structure of this formula, one built by analogy with a form of SrPdGa₃, in space group Cmcm."]}, "run_times": {"this_property": ["Our DFT code, r²SCAN single point with Bader charges (5 atoms, 864 k-points): 20 s on 4 vCPUs (AMD EPYC)."]}}